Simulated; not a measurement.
{"formula": "La3YAl4", "space_group": "P4/mmm", "property": "Bader charges", "method": {"name": "r²SCAN, with Bader's analysis of the density", "program": "our DFT code", "known_error": "In our tests on over 100 crystals, our DFT code's and VASP's mean charges of an element differed by 0.01 e in the median, and by about 0.3 e at most, in perchlorates, where our DFT code's match a calculation with all the electrons."}, "notes": ["Sites are numbered by element in the order of the structure's list, and are given only where an element's atoms differ by 0.05 e or more.", "A Bader charge is not an oxidation state: in a salt it's usually smaller, and in an alloy it also counts how the atoms share the space.", "Our own script averages the atoms' charges, and gives any maximum of the density on a bond between two like atoms of a non-metal or metalloid to those atoms.", "Electrons between the atoms, as in an electride, count as an atom's unless the density has a maximum there."], "values": {"mean_charges_e": {"La": 1.09, "Y": 1.38, "Al": -1.16}, "charges_of_unlike_sites_e": {"Al1": -1.11, "Al2": -1.21}, "mean_basin_volumes_Å3": {"La": 25.4, "Y": 17.8, "Al": 29.7}}, "structure": {"cell": {"a": 3.752, "c": 15.119}, "sites": [["La", "1a", 0, 0, 0], ["La", "2g", 0, 0, 0.2577], ["Y", "1b", 0, 0, 0.5], ["Al", "2h", 0.5, 0.5, 0.1291], ["Al", "2h", 0.5, 0.5, 0.3918]], "relaxed_in": "r²SCAN", "starting_structure": "a calculated one from the Alexandria database"}, "ground_state": {"method": "r²SCAN", "program": "our DFT code", "energy_above_hull_meV_per_atom": 72, "magnetic_order": "none"}, "run_times": {"this_property": ["Our DFT code, r²SCAN single point with Bader charges (8 atoms, 400 k-points): 19 s on 4 vCPUs (AMD EPYC)."]}}